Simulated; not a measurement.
{"formula": "Rb4CeY3Te8", "space_group": "R-3m", "property": "magnetic ground state among collinear orders", "method": {"name": "r²SCAN+rVV10", "program": "dft", "known_error": "On compounds of Ce, Yb and the actinides in our tests, it told rightly whether a magnet has a net moment or is an antiferromagnet in 29 of 41, and gave moments to 30 of 43 that have no magnetic order."}, "notes": ["The moments are spins alone, and a site's is that within a sphere whose radius is about 0.4 of its atom's shortest bond.", "The values with spin–orbit coupling rest on a further run, with no atom moved and the spins started along c. All the others leave it out. A small change in Ce's spin doesn't show that the coupling matters little.", "r²SCAN leaves the 4f electron of trivalent Ce at the Fermi level, which can make an insulator a metal. A partly filled 4f shell has several states in r²SCAN, and a calculation can end in one that is up to 0.1 eV per atom above the lowest.", "The moment on Ce is the spin alone, without the orbital moment, which opposes the spin and is usually larger."], "caution": "Some of these results are doubtful; see the notes after them.", "values": {"magnetic_order": "ferromagnetic", "kind_of_order_is_decided_in_this_method": false, "net_moment_μB_per_formula_unit": 1.0, "magnetisation_T": 0.019, "site_moments_μB": {"Ce": 1.04}, "with_spin_orbit": {"sizes_of_spin_moments_μB": {"Ce": 1.03}, "net_spin_moment_μB_per_formula_unit": 0.99}, "without_it_on_the_same_k_points": {"sizes_of_spin_moments_μB": {"Ce": 1.04}, "net_spin_moment_μB_per_formula_unit": 1.0}, "list_of_orders": [{"order": "spins opposed in 2/3 of the Ce–Ce pairs at 9.06 Å and 2/3 at 9.93 Å", "energy_meV_per_magnetic_atom": -0.2}, {"order": "spins opposed in 2/3 of the Ce–Ce pairs at 9.06 Å and 1/3 at 9.93 Å", "energy_meV_per_magnetic_atom": -0.1}, {"order": "spins opposed in none of the Ce–Ce pairs at 9.06 Å and all at 9.93 Å", "energy_meV_per_magnetic_atom": 0.0}, {"order": "parallel spins", "energy_meV_per_magnetic_atom": 0}]}, "structure": {"cell": {"a": 9.07, "c": 25.296}, "sites": [["Rb", "3a", 0, 0, 0], ["Rb", "9e", 0.5, 0, 0], ["Ce", "3b", 0, 0, 0.5], ["Y", "9d", 0.5, 0, 0.5], ["Te", "6c", 0, 0, 0.2337], ["Te", "18h", 0.1627, 0.8373, 0.0986]], "relaxed_in": "r²SCAN+rVV10", "starting_structure": "a calculated one from the Alexandria database"}, "ground_state": {"method": "r²SCAN+rVV10", "program": "dft", "energy_above_hull_meV_per_atom": 3}, "notes_on_the_results": {"notes": ["By their coarse meshes of k-points, the list's energies can be several meV off.", "The magnetic order is undecided, since the lowest states are too close to rank with confidence. One of them has opposed spins and no net moment, and the values are for another. The spins lie 9.1 Å or more apart and hardly couple, so they would be paramagnetic at all but the lowest temperatures.", "No state is clearly lower than this one, of those found from five collinear starts. The list's distances and energies, per Ce, are from rougher runs with fewer k-points, on the structure relaxed from parallel spins. With the two compared states relaxed and with the full k-points, the best other state lies 0.2 meV per Ce lower. That is so slight that parallel spins are shown by convention. The list leaves out the state without moments, which lies at +704.", "Beside the open 4f shell of trivalent Ce, the gap in r²SCAN+rVV10 usually opens at the 4f levels, and one of this size was typically a third of HSE06's in our tests."]}}